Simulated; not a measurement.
{"formula": "Ag2ZnSnS4", "space_group": "I-42m", "property": "core-level binding energy in X-ray photoemission", "of": {"line": "Sn 3d5/2"}, "method": {"name": "HSE06 without the valence electrons' spin–orbit coupling, with a core electron taken out of one atom in a supercell of 64 atoms, and the valence electrons relaxed (ΔSCF)", "program": "dft", "known_error": "In our tests without moments, this calculation in HSE06 put 15 measured lines of elements past Ti too low by 0.4 to 2.8 eV, so only differences between one element's crystals should be set against measurements."}, "notes": ["The hole leaves the supercell charged. The DFT code adds 0.26 eV for its periodic images, with the electrons' permittivity of 6.8 to 7.1 that it gives in r²SCAN.", "Counted from the valence band's top, an energy tells as much of that top as of the atom's charge, and a spectrum that is counted from the Fermi level would lie higher.", "The energies are the calculation's own, with no measured line to set their scale. In the supercell, the DFT code's search for a lower state of the electrons was off. Satellites, vibrations and surfaces are left out.", "The remaining notes are on the crystal's structure and ground state.", "A real form can lie above another if it is made at high pressure or temperature. DFT can also misrank two forms, as r²SCAN puts rutile above anatase, and hcp Co above bcc.", "r²SCAN puts Cu's and Ag's filled d levels too high, so such a compound's gap is typically 0.6 to 1.1 eV too narrow, and can close."], "caution": "The crystal's structure or ground state is in some doubt; see the notes after the results.", "values": {"binding_energy_from_the_valence_band_top_eV": 483.14, "counted_from": "the valence band's top"}, "structure": {"cell": {"a": 5.48, "c": 12.211}, "sites": [["Ag", "4d", 0, 0.5, 0.25], ["Zn", "2a", 0, 0, 0], ["Sn", "2b", 0, 0, 0.5], ["S", "8i", 0.2443, 0.2443, 0.1145]], "relaxed_in": "r²SCAN", "starting_structure": "a calculated one from the Materials Project"}, "ground_state": {"method": "r²SCAN", "program": "dft", "energy_above_hull_meV_per_atom": 20, "magnetic_order": "none"}, "notes_on_the_results": {"notes": ["The same calculation in plain r²SCAN gives 485.97 eV. Part of that difference is the core's own, and alike in all of the element's crystals.", "The remaining notes are on the crystal's structure and ground state.", "The crystal lies 20 meV per atom above another structure of this formula, one from Alexandria in space group I-4."]}, "run_times": {"this_property": ["HSE06 single point (8 atoms, 72 k-points): 28 s on 16 vCPUs (AMD EPYC).", "r²SCAN DFPT permittivity and Born charges with their ground state (8 atoms, 200 k-points, 960-point non-uniform k-mesh for the field's response in a reduced basis): 9.3 min on 16 vCPUs (AMD EPYC).", "pydefect, image-charge correction: 2 s on 4 vCPUs (Intel Xeon).", "HSE06 ΔSCF core-level binding energy from a ground state and a spin-polarised core-hole run (64 atoms, 9 k-points): 35 min on 32 vCPUs (Intel Xeon).", "r²SCAN single point (8 atoms, 72 k-points): 3 s on 4 vCPUs (AMD EPYC).", "r²SCAN ΔSCF core-level binding energy from a ground state and a spin-polarised core-hole run (64 atoms, 9 k-points): 2.6 min on 16 vCPUs (Intel Xeon).", "Together these used 22 vCPU-hours."]}}